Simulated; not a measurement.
{"formula": "NaBe2In3F8", "space_group": "P-3m1", "property": "effective masses", "method": {"name": "r²SCAN without spin–orbit coupling or phonons, as the bare bands' conductivity masses, averaged over each edge's carriers at 300 K", "program": "The DFT code and BoltzTraP2 26.3.1", "known_error": "We have no test on bands as narrow as its holes', whose masses depend strongly on the functional, and whose real carriers often hop as small polarons, while in our tests the electrons' masses of 12 semiconductors were 8% off HSE06's."}, "notes": ["A carrier's mass is the harmonic mean over directions.", "The distance to the next band is the least at one k-point, among the states within 0.1 eV of the edge.", "Spin–orbit coupling on its heavy atoms can change the masses markedly.", "Coordinates of k are in the reciprocal axes of the conventional cell.", "The remaining notes are on the crystal's structure and ground state.", "The gap of a halide in r²SCAN is typically 25 to 35% too narrow, by our tests."], "caution": "Some of these results are doubtful; see the notes after them.", "structure": {"cell": {"a": 5.71, "c": 7.417}, "sites": [["Na", "1a", 0, 0, 0], ["Be", "2d", "1/3", "2/3", 0.2725], ["In", "1b", 0, 0, 0.5], ["In", "2d", "1/3", "2/3", 0.8039], ["F", "2d", "1/3", "2/3", 0.4813], ["F", "6i", 0.184, 0.816, 0.2026]], "relaxed_in": "r²SCAN", "starting_structure": "a calculated one, made by putting other elements into a structure from the Materials Project or the Crystallography Open Database and relaxing it with the learned potential PET-OMat"}, "values": {"electron_mass_mₑ": 0.5, "electron_density_of_states_mass_mₑ": 1.2, "effective_density_of_conduction_states_at_300_K_per_cm3": 3.3e+19, "conduction_bottom_at": "L", "distance_to_the_next_conduction_band_eV": 0.96, "hole_mass_mₑ": 3.3, "hole_masses_by_direction_mₑ": {"in the ab plane": 2.4, "along c": 12}, "hole_density_of_states_mass_mₑ": 11, "effective_density_of_valence_states_at_300_K_per_cm3": 8.9e+20, "valence_top_at": "near k = (0.31, 0.29, 0.5)", "distance_to_the_next_valence_band_eV": 0.0}, "ground_state": {"method": "r²SCAN", "program": "dft", "energy_above_hull_meV_per_atom": 63, "magnetic_order": "none"}, "notes_on_the_results": {"notes": ["HSE06 puts the valence top at M, so the holes' masses may differ from these."]}, "run_times": {"this_property": ["r²SCAN single point with band energies, 2 runs (14 atoms, 48 k-points): 6 s (bands at 38 k-points) and 7 s (bands at 1 k-point) on 4 vCPUs.", "r²SCAN single point with band energies, 5 runs (14 atoms, 48 k-points): from 6 s (bands at 195 k-points) to 11 s (bands at 320 k-points) on 16 vCPUs, summing to 38 s.", "BoltzTraP2, band interpolation and Boltzmann transport (14 atoms, 4 bands, 705 irreducible k-points): 18 s on 4 vCPUs (Intel Xeon).", "Together these used 12 vCPU-minutes."]}}